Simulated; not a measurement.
{"formula": "CuPt2S4", "space_group": "P2/m", "property": "effective masses", "method": {"name": "r²SCAN without spin–orbit coupling or phonons, as the bare bands' conductivity masses, averaged over each edge's carriers at 300 K", "program": "The DFT code and BoltzTraP2 26.3.1"}, "notes": ["A carrier's mass is the harmonic mean over directions.", "The distance to the next band is the least at one k-point, among the states within 0.1 eV of the edge.", "Spin–orbit coupling on its heavy atoms can change the masses markedly.", "Coordinates of k are in the reciprocal axes of the conventional cell.", "The remaining notes are on the crystal's structure and ground state.", "r²SCAN puts Cu's and Ag's filled d levels too high, so such a compound's gap is typically 0.6 to 1.1 eV too narrow, and can close."], "caution": "Some of these results are doubtful; see the notes after them.", "values": {"electron_mass_mₑ": 0.32, "electron_masses_by_direction_mₑ": {"at 2° from a": 0.26, "at 2° from the normal to the ab plane": 0.29, "along b": 0.5}, "electron_density_of_states_mass_mₑ": 0.34, "effective_density_of_conduction_states_at_300_K_per_cm3": 4.9e+18, "conduction_bottom_at": "zone-boundary point k = (0.5, 0, −0.5)", "distance_to_the_next_conduction_band_eV": 0.16, "hole_mass_mₑ": 0.77, "hole_masses_by_direction_mₑ": {"at 27° from c": 0.38, "along b": 1.4, "at 27° from the normal to the bc plane": 1.9}, "hole_density_of_states_mass_mₑ": 0.97, "effective_density_of_valence_states_at_300_K_per_cm3": 2.4e+19, "valence_top_at": "zone-boundary point k = (0, 0.5, 0)", "distance_to_the_next_valence_band_eV": 0.49}, "structure": {"cell": {"a": 6.231, "b": 6.931, "c": 6.417, "beta": 115.22}, "sites": [["Cu", "2m", 0.1607, 0, 0.3573], ["Pt", "1b", 0, 0.5, 0], ["Pt", "1h", 0.5, 0.5, 0.5], ["Pt", "2j", 0.5, 0.2484, 0], ["S", "2m", 0.247, 0, 0.755], ["S", "2n", 0.2367, 0.5, 0.783], ["S", "4o", 0.2833, 0.2676, 0.2308]], "relaxed_in": "r²SCAN", "starting_structure": "a calculated one from the Materials Project"}, "ground_state": {"method": "r²SCAN", "program": "dft", "energy_above_hull_meV_per_atom": 0, "magnetic_order": "none"}, "notes_on_the_results": {"notes": ["The gap of these bands, 0.26 eV, is well under HSE06's with spin–orbit coupling, 0.98, so a light band's mass is probably too light."], "on_the_method": {"known_error": "These bands' gap is far from HSE06's, which our tests don't cover, and a light band's mass can then be off by a factor of two or more."}}, "run_times": {"this_property": ["r²SCAN single point with band energies, 5 runs (14 atoms, 90 k-points): from 10 s (bands at 66 k-points) to 27 s (bands at 280 k-points) on 16 vCPUs (AMD EPYC), summing to 94 s.", "BoltzTraP2, band interpolation and Boltzmann transport (14 atoms, 5 bands, 568 irreducible k-points): 8 s on 4 vCPUs (AMD EPYC).", "Together these used 26 vCPU-minutes."]}}